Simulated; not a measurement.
{"material": "amorphous Hf₀.₇Nb₀.₃O₂.₁₅ on monolayer WS₂", "family": "amorphous insulators on monolayer channels", "design": {"channel": "WS2", "host": "Hf", "guest": "Nb", "share": 0.3, "nitrogen": 0}, "what": "one cell of amorphous Hf₀.₇Nb₀.₃O₂.₁₅", "formula": "Hf23Nb10O71", "method": "Quenched from the melt with the learned potential PET-MAD, which also gave the vibrations, and relaxed with its cell in r²SCAN (our DFT code). The gap with vibrations is from one snapshot, so its difference from the gap at rest is noisy. A gap is at Γ. It passes over one filled level for every 20 anions, and up to as many empty ones that are spread over fewer than ten atoms. The optical permittivity is from r²SCAN in VASP.", "check_against_measurements": {"summary": "This method failed its check, against 20 barriers for holes by photoemission on MoS₂ and WS₂ of one or more layers. A change of insulator was 1.31 eV off (root mean square), where 0.5 was allowed and predicting no change gives 1.28. The values were 1.0 eV off, and the worst, one each of TiO₂ and ZnO, 2.5 eV. Three changes of channel on silica were 0.95 eV off, against 0.57. Six conduction edges by internal photoemission were from 0.4 eV too low to 1.4 eV too high. These figures are from before hydrogen was tethered to the anions in the melt. The channel's gap, which the barrier for electrons subtracts, is unchecked, as are the density, the permittivity and the bonds.", "properties": {}}, "caveats": ["By our own rule, a cell is partly crystallised if its cations' strongest Bragg peak is over half a perfect crystal's. Glassy ones have 0.15 to 0.4 of it, and some lie between.", "The hybrid's gaps of these glasses can miss those of real films by about 2 eV either way. Silica's is 9.9 eV against a measured 8.9 (Afanas'ev and Stesmans, 2000)."], "quench_ps": 14.1, "partly_crystallised": false, "density_g_cm3": 7.595, "optical_permittivity_zz": 4.385, "gap_ev": {"r2scan": 3.735, "hse06": 4.828, "dielectric_dependent_pbe0": 5.394, "dielectric_dependent_pbe0_with_vibrations": 5.327}, "cations": {"Hf": {"anions_around": 6.652, "median_bond_angstrom": 2.128}, "Nb": {"anions_around": 5.9, "median_bond_angstrom": 1.991}}, "largest_force_left_ev_angstrom": 0.052, "structure_from_learned_potential": {"lattice_angstrom": [[11.057, 0.0, 0.0], [0.0, 11.057, 0.0], [0.0, 0.0, 11.057]], "sites_fractional": [["Hf", 0.3284, 0.7463, 0.7717], ["Hf", 0.2573, 0.3069, 0.2438], ["O", 0.3391, 0.6799, 0.434], ["O", 0.9094, 0.8551, 0.9958], ["O", 0.4015, 0.8177, 0.6109], ["O", 0.6141, 0.336, 0.067], ["O", 0.0069, 0.9678, 0.8265], ["Nb", 0.7771, 0.907, 0.5633], ["O", 0.3243, 0.3536, 0.6093], ["O", 0.9515, 0.0975, 0.1119], ["Hf", 0.7426, 0.1711, 0.4368], ["O", 0.0857, 0.4089, 0.9709], ["O", 0.2201, 0.8936, 0.823], ["Nb", 0.1454, 0.3884, 0.6548], ["Hf", 0.336, 0.0089, 0.0344], ["Hf", 0.1714, 0.5587, 0.045], ["O", 0.8672, 0.5785, 0.6057], ["O", 0.0148, 0.6531, 0.0379], ["O", 0.7651, 0.1967, 0.0137], ["O", 0.7087, 0.2216, 0.792], ["O", 0.4113, 0.5904, 0.9892], ["Hf", 0.0623, 0.7976, 0.9019], ["Hf", 0.0967, 0.1404, 0.463], ["O", 0.7635, 0.5505, 0.1449], ["Nb", 0.6313, 0.1415, 0.1234], ["O", 0.5899, 0.4267, 0.4], ["O", 0.4096, 0.3115, 0.8895], ["Nb", 0.6585, 0.8015, 0.8641], ["O", 0.9239, 0.8347, 0.5426], ["O", 0.8516, 0.4148, 0.9365], ["O", 0.5396, 0.3912, 0.6226], ["O", 0.6095, 0.6239, 0.5444], ["O", 0.3973, 0.8505, 0.0651], ["O", 0.1849, 0.7585, 0.6412], ["Hf", 0.2293, 0.2844, 0.9174], ["O", 0.5629, 0.4592, 0.8785], ["Hf", 0.0206, 0.6763, 0.5606], ["Nb", 0.2504, 0.8433, 0.5043], ["O", 0.3682, 0.9232, 0.4041], ["O", 0.2424, 0.4346, 0.8041], ["O", 0.5579, 0.0276, 0.2482], ["O", 0.5475, 0.7583, 0.2866], ["Nb", 0.4215, 0.4256, 0.7434], ["Hf", 0.9797, 0.3851, 0.3458], ["O", 0.2094, 0.6787, 0.9085], ["O", 0.098, 0.328, 0.5009], ["O", 0.4024, 0.587, 0.7217], ["Hf", 0.4727, 0.705, 0.1283], ["O", 0.2705, 0.6454, 0.1801], ["O", 0.2612, 0.0977, 0.8918], ["O", 0.3086, 0.4358, 0.3697], ["O", 0.7772, 0.0687, 0.6123], ["O", 0.1266, 0.4555, 0.223], ["Hf", 0.9591, 0.2863, 0.0367], ["O", 0.0982, 0.2267, 0.2885], ["Hf", 0.8843, 0.5447, 0.7889], ["Nb", 0.1428, 0.0457, 0.7536], ["O", 0.7364, 0.4527, 0.7442], ["O", 0.767, 0.2958, 0.5704], ["O", 0.5254, 0.5171, 0.1754], ["Hf", 0.2061, 0.5901, 0.3419], ["O", 0.7047, 0.9595, 0.8851], ["O", 0.1535, 0.9448, 0.071], ["Hf", 0.7092, 0.4748, 0.5521], ["O", 0.9946, 0.6947, 0.7686], ["O", 0.4371, 0.2653, 0.2697], ["O", 0.6936, 0.2309, 0.2669], ["O", 0.0945, 0.001, 0.34], ["O", 0.1403, 0.5442, 0.6126], ["Hf", 0.445, 0.3355, 0.4597], ["Nb", 0.7, 0.3467, 0.8959], ["Hf", 0.694, 0.4224, 0.2429], ["O", 0.7331, 0.0008, 0.1181], ["O", 0.2819, 0.1896, 0.4246], ["O", 0.8227, 0.7848, 0.2328], ["O", 0.6399, 0.8662, 0.4637], ["O", 0.1656, 0.223, 0.7518], ["O", 0.9207, 0.2104, 0.4175], ["O", 0.7773, 0.6656, 0.8879], ["O", 0.6375, 0.759, 0.0467], ["O", 0.9778, 0.3805, 0.7194], ["O", 0.1394, 0.2153, 0.0692], ["Hf", 0.8573, 0.0275, 0.9625], ["Hf", 0.4196, 0.0876, 0.3503], ["Hf", 0.6905, 0.8912, 0.2741], ["Nb", 0.467, 0.4387, 0.0329], ["O", 0.3026, 0.3916, 0.0767], ["O", 0.4928, 0.1091, 0.0319], ["O", 0.0124, 0.1155, 0.6318], ["O", 0.9385, 0.1801, 0.8749], ["O", 0.198, 0.0006, 0.5885], ["O", 0.7874, 0.0016, 0.3872], ["Hf", 0.8742, 0.219, 0.6989], ["Hf", 0.506, 0.7405, 0.474], ["O", 0.8906, 0.3534, 0.1877], ["O", 0.0327, 0.5565, 0.4095], ["Hf", 0.8297, 0.6968, 0.0799], ["O", 0.2923, 0.0937, 0.194], ["Nb", 0.1028, 0.0622, 0.182], ["O", 0.811, 0.4491, 0.3879], ["O", 0.1297, 0.7588, 0.4172], ["O", 0.7167, 0.8187, 0.6957], ["O", 0.4953, 0.7973, 0.8362], ["O", 0.5389, 0.1703, 0.4656]]}, "structure_after_r2scan": {"lattice_angstrom": [[10.999, -0.008, -0.084], [-0.008, 11.179, 0.099], [-0.084, 0.099, 10.973]], "sites_fractional": [["Hf", 0.328, 0.7495, 0.7667], ["Hf", 0.2571, 0.3088, 0.2454], ["O", 0.3335, 0.6854, 0.43], ["O", 0.9106, 0.8528, 0.9964], ["O", 0.3964, 0.8201, 0.6066], ["O", 0.6138, 0.3353, 0.067], ["O", 0.007, 0.9675, 0.8267], ["Nb", 0.7791, 0.9095, 0.5632], ["O", 0.3218, 0.3571, 0.6117], ["O", 0.9542, 0.0939, 0.1168], ["Hf", 0.7425, 0.1711, 0.4402], ["O", 0.0849, 0.4052, 0.9685], ["O", 0.2204, 0.8923, 0.8237], ["Nb", 0.1435, 0.3909, 0.6565], ["Hf", 0.3363, 0.0068, 0.0377], ["Hf", 0.174, 0.5558, 0.0372], ["O", 0.865, 0.5791, 0.6031], ["O", 0.0159, 0.6496, 0.0334], ["O", 0.7652, 0.1963, 0.015], ["O", 0.7054, 0.2257, 0.7912], ["O", 0.4069, 0.589, 0.9869], ["Hf", 0.0601, 0.7944, 0.8969], ["Hf", 0.101, 0.143, 0.4683], ["O", 0.7691, 0.5476, 0.1458], ["Nb", 0.6314, 0.1428, 0.1243], ["O", 0.5899, 0.4233, 0.3994], ["O", 0.4116, 0.3124, 0.8911], ["Nb", 0.6611, 0.8015, 0.8622], ["O", 0.9247, 0.8364, 0.5421], ["O", 0.8515, 0.4123, 0.9362], ["O", 0.5377, 0.3926, 0.6237], ["O", 0.6047, 0.6218, 0.5385], ["O", 0.3995, 0.8493, 0.0623], ["O", 0.1796, 0.7649, 0.633], ["Hf", 0.2303, 0.2818, 0.9187], ["O", 0.5618, 0.4635, 0.8794], ["Hf", 0.0172, 0.6756, 0.5542], ["Nb", 0.2421, 0.8473, 0.4936], ["O", 0.3693, 0.9246, 0.4025], ["O", 0.2435, 0.4344, 0.8071], ["O", 0.559, 0.0303, 0.2517], ["O", 0.5449, 0.7614, 0.2846], ["Nb", 0.4208, 0.4305, 0.7442], ["Hf", 0.9798, 0.3845, 0.3462], ["O", 0.2072, 0.6766, 0.9006], ["O", 0.1003, 0.3301, 0.501], ["O", 0.3984, 0.5896, 0.7181], ["Hf", 0.4756, 0.7035, 0.1253], ["O", 0.2695, 0.6418, 0.175], ["O", 0.2612, 0.0961, 0.8934], ["O", 0.3106, 0.4378, 0.3693], ["O", 0.7795, 0.0689, 0.6156], ["O", 0.1254, 0.4522, 0.2226], ["Hf", 0.959, 0.2835, 0.0379], ["O", 0.0998, 0.2232, 0.2908], ["Hf", 0.8834, 0.5453, 0.7888], ["Nb", 0.1435, 0.0454, 0.7547], ["O", 0.7337, 0.4561, 0.7441], ["O", 0.7659, 0.297, 0.5712], ["O", 0.5293, 0.5179, 0.174], ["Hf", 0.2056, 0.5897, 0.3383], ["O", 0.7062, 0.9579, 0.8854], ["O", 0.1563, 0.9455, 0.079], ["Hf", 0.7078, 0.4751, 0.5504], ["O", 0.9911, 0.6965, 0.7641], ["O", 0.4376, 0.2666, 0.2683], ["O", 0.6937, 0.2305, 0.2681], ["O", 0.1083, 0.9998, 0.352], ["O", 0.1359, 0.5475, 0.619], ["Hf", 0.4444, 0.3347, 0.4634], ["Nb", 0.6983, 0.3472, 0.8949], ["Hf", 0.6939, 0.4205, 0.2427], ["O", 0.7328, 0.0011, 0.1191], ["O", 0.2874, 0.1939, 0.4285], ["O", 0.8206, 0.7832, 0.2355], ["O", 0.6404, 0.8649, 0.464], ["O", 0.1636, 0.2251, 0.7531], ["O", 0.9222, 0.2104, 0.4219], ["O", 0.7785, 0.6642, 0.8881], ["O", 0.6391, 0.7551, 0.046], ["O", 0.9755, 0.3801, 0.7184], ["O", 0.1409, 0.213, 0.072], ["Hf", 0.8585, 0.0241, 0.9673], ["Hf", 0.4217, 0.0893, 0.3534], ["Hf", 0.6904, 0.8914, 0.2745], ["Nb", 0.4665, 0.4395, 0.0327], ["O", 0.3023, 0.391, 0.0763], ["O", 0.4917, 0.1105, 0.0327], ["O", 0.0129, 0.1159, 0.6342], ["O", 0.9374, 0.1764, 0.8771], ["O", 0.2011, 0.004, 0.592], ["O", 0.7865, 0.0027, 0.3898], ["Hf", 0.8746, 0.2188, 0.7006], ["Hf", 0.5025, 0.7439, 0.4729], ["O", 0.8901, 0.3484, 0.1876], ["O", 0.0329, 0.5545, 0.4075], ["Hf", 0.8319, 0.6951, 0.0827], ["O", 0.2958, 0.0923, 0.1969], ["Nb", 0.1076, 0.061, 0.1883], ["O", 0.8123, 0.4473, 0.3875], ["O", 0.1236, 0.7578, 0.4065], ["O", 0.7177, 0.818, 0.6947], ["O", 0.4966, 0.7951, 0.8332], ["O", 0.5418, 0.1712, 0.4691]]}, "run_times": ["r²SCAN and HSE06 on the channel in our DFT code, 2 runs (3 to 12 atoms): 22 to 28 s each on 16 vCPUs (AMD EPYC, Intel Xeon).", "melt, quench and vibrations of the glass with PET-MAD, 6 runs (104 atoms): 2,087 to 2,902 s each on 4 vCPUs (AMD EPYC).", "r²SCAN relaxation of the glass in our DFT code, 6 runs (104 atoms): 132 to 905 s each on 16 vCPUs (AMD EPYC, Intel Xeon).", "levels of the glass in our DFT code, once with HSE06 and twice with dielectric-dependent PBE0, 6 runs (104 atoms): 396 to 592 s each on 16 vCPUs (AMD EPYC, Intel Xeon).", "melt and quench of the film with PET-MAD, 16 runs (119 atoms): 1,606 to 1,951 s each on 4 vCPUs (AMD EPYC).", "relaxation of the sheet on the film with PET-MAD and D3, 16 runs (155 atoms): 489 to 597 s each on 4 vCPUs (AMD EPYC).", "r²SCAN+rVV10 relaxation of the stack in our DFT code, 16 runs (155 atoms): 74 to 277 s each on 16 vCPUs (AMD EPYC, Intel Xeon)."]}